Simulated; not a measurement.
{"defect": "interstitial O", "place": "5.3 Å into the amorphous ZrO₂ from interface 1, amorphous ZrO₂ under amorphous Al₂O₃", "stack": "amorphous ZrO₂ on amorphous Al₂O₃", "series": ["interstitial O in a stack of amorphous ZrO₂ on amorphous Al₂O₃, by its depth at interface 1, amorphous ZrO₂ under amorphous Al₂O₃"], "model": "The clean cell has 250 atoms and is 11.0 × 11.0 Å in the plane. It repeats 12 Å of amorphous ZrO₂ and 11 Å of amorphous Al₂O₃, with no vacuum. The periodic stack has 12 Å of amorphous ZrO₂ and 11 Å of amorphous Al₂O₃, with two abrupt interfaces and no hydrogen. Both glasses were melted and quenched together, with walls to keep their cations from mixing, on the learned potential NEP89, and then annealed on the learned potential PET-MAD, while a restraint kept the layers from polarising along the normal. This one was chosen from 8 that r²SCAN relaxed, by their energies, gaps, built-in fields and odd coordinations. It was made with Hf, of which Zr then replaced all. r²SCAN aged it by keeping whichever of 294 local disturbances lowered it, and relaxed its atoms and its period at a fixed area. The glass rearranged a little on that replacement, with atoms moving by up to 1.3 Å. It is one model of many possible local structures.", "method": "Plane-wave PAW DFT in our DFT code, with waves that fade out about a cutoff of 510 eV and end at 561, the one k-point (¼, ¼, ¼) and 0.01 eV of Gaussian smearing. The meta-GGA r²SCAN and the screened hybrid HSE06 each relaxed all the atoms, at a fixed lattice. The learned potential PET-MAD, which knows no charge, relaxed 76 starts near this site and proposed 32 forms. Rough neutral single points, and then the relaxed states' orbitals, suggested which charges could be stable with the Fermi level between about -0.2 and 5.3 eV on HSE06's scale below. No charge past ±4 was tried, nor past ±2 in a cell that differs from the clean one only by an O atom or an added H. r²SCAN relaxed the likeliest forms, and some that were built by rule, with the charge +2, +1, 0, −1 or −2. In each charge that it held, it also relaxed any new form among the lowest two that another learned potential found from those forms and 32 or more distortions. That search had two rounds, whose starts and forms are counted together, repeats included. The second had more and other distortions, and handed up to twice as many forms to r²SCAN. HSE06 relaxed the lowest of them and further starts, with the charge +2, +1, 0, −1 or −2. Each charge's lowest state was then solved again, in every functional, with a free spin and a search for lower electronic states. A charge counts only if it stays at the defect. Its periodic images are removed by this study's own solution of Komsa and Pasquarello's model, with a Gaussian charge and a fitted dipole between layers of calculated permittivity, lined up at the far atoms. As a check, HSE06 relaxed each state again in a cell of twice the area, without that search. A layer's band edges are calculated apart, in the same functional on a k-mesh, and lined up by the potential at its inner atoms. They are the bulk material's, and lack a thin layer's confinement, though a monolayer's are those of the lone sheet. A crystal's have r²SCAN's shift from spin–orbit coupling, which nothing else has, and a glass's lie in the tails of its bands. No energy has vibrations or temperature.", "known_errors": "Against 10 measured levels of dangling bonds at Si and SiC under SiO₂, HSE06 was 0.58 eV off on average (28% of the gap). That failed our check, as it did no better between like cases than predicting no change. On Si its +1/0 levels were on average 0.31 eV too low (28%), and its 0/−1 levels 0.13 eV too high (12%). On SiC those of a C adatom over a second-layer C, which may not be the measured centre, were 2.01 eV too high (62%). Against 46 measured levels of main-group defects in bulk crystals, placed in the middle of such stacks' channels, HSE06 gave a value for 43, and was 0.13 eV off on average (7% of the gap). That missed our marks, but beat predicting no change between like cases. Against 24 measured levels of transition metals placed likewise, HSE06 was 0.18 eV off on average (13% of the gap). That passed our check. Against 9 measured levels in insulators, which are less surely assigned, HSE06 gave a value for 7, and was 0.54 eV off on average (8% of the insulator's calculated gap), mostly too low. That missed our marks, but beat predicting no change between like cases. Against 36 measured valence offsets at insulators, HSE06 was 0.73 eV off on average (36% of their size), mostly too low. That missed our marks, but beat predicting no change between like cases. HSE06's isotropic hyperfine couplings were a median of 22% from 9 measured ones. That missed our marks, but beat predicting no change between like cases. A 4×4 k-mesh moved r²SCAN's formation energies of seven defects by up to 0.03 eV (about 1%) in a stack on Si that is 12 Å wide, and a Si vacancy's by 0.18 eV (about 5%) in one of 11 Å. The search for forms had one round unless the method says two, and it can miss a lower one, above all in a glass. After one round, a harder search put some charge over 0.1 eV lower in r²SCAN in 18 of 70 random defects, by 0.55 eV on average (19% of those formation energies) and up to 1.3. After two, a third round did so in 8 of 50 others, by 0.47 eV on average (23% of those formation energies) and up to 1.0. A state with fewer than two unpaired electrons had our DFT code's light search for lower electronic states, and its standard one lowered none of 180 such states. In 139 defects, VASP's r²SCAN levels on the same structures differed by 0.02 eV on average (0.8% of the first layer's HSE06 gap).", "notes": ["In charge +2 and −2 the atoms ended in different forms in HSE06 and r²SCAN, so part of their difference is one of structure.", "In HSE06's charge +2 the added atom has displaced one of the stack's own, which leaves O56 as the interstitial. ", "A cell of twice the area moves HSE06's energy of charge +2 by +0.16 eV, so the values aren't converged to better than that.", "In a cell of twice the area, charge −2 relaxed to other bonds, which is part of its change there.", "A level within about 1 eV of an edge of amorphous ZrO₂ may be that of a carrier which the glass traps by itself, beside the defect.", "In charge +2 it lies 3.4 Å into the amorphous ZrO₂ from interface 1, amorphous ZrO₂ under amorphous Al₂O₃.", "In charge +1 it lies 3.0 Å into the amorphous ZrO₂ from interface 1, amorphous ZrO₂ under amorphous Al₂O₃.", "In charge −1 it lies 2.8 Å into the amorphous ZrO₂ from interface 1, amorphous ZrO₂ under amorphous Al₂O₃.", "In charge −2 it lies 3.3 Å into the amorphous ZrO₂ from interface 1, amorphous ZrO₂ under amorphous Al₂O₃."], "conventions": "Edges, levels and orbitals count from each functional's own valence edge of amorphous ZrO₂, where that layer comes nearest to the defect. A formation energy has the Fermi level there, and exchanges atoms with O₂ molecules. Atoms keep their numbers in the clean stack. The near atoms' places count from the defect's centre, with z across the layers. Each is at its periodic image nearest that, so a bond may cross the cell's edge. An IAO charge is an atom's charge in our DFT code's intrinsic atomic orbitals. A distortion includes any shift of whole layers against each other, which so small a cell can exaggerate.", "band_edges_eV": {"HSE06": {"amorphous ZrO₂": {"valence": 0.0, "conduction": 5.06}, "amorphous Al₂O₃": {"valence": -0.02, "conduction": 5.41}}, "HISS": {"amorphous ZrO₂": {"valence": 0.0, "conduction": 5.85}, "amorphous Al₂O₃": {"valence": -0.1, "conduction": 6.41}}, "TASK": {"amorphous ZrO₂": {"valence": 0.0, "conduction": 4.67}, "amorphous Al₂O₃": {"valence": 0.04, "conduction": 6.16}}, "r²SCAN": {"amorphous ZrO₂": {"valence": 0.0, "conduction": 3.99}, "amorphous Al₂O₃": {"valence": 0.06, "conduction": 4.44}}}, "lowest held charges as the Fermi level rises through the gap of amorphous ZrO₂": {"HSE06": ["+2", "0", "−2"], "HISS": ["+2", "0", "−2"], "TASK": ["+2", "0", "−2"], "r²SCAN": ["+2", "0", "−2"]}, "charge_transition_levels": [{"charges": "+2/+1", "eV": {"HSE06": 0.93, "HISS": 1.29, "TASK": 0.31, "r²SCAN": 0.24}, "against amorphous ZrO₂": {"in the gap": ["HSE06", "HISS", "TASK", "r²SCAN"]}, "in_HSE06": {"both_charges_can_be_the_lowest": false, "mass_weighted_distortion_angstrom_root_u": 12.0, "note": "The two charges differ in their bonds, so the distortion and any relaxation energy include that rebonding, which may have a barrier.", "from the edges of amorphous ZrO₂, eV": {"over_valence": 0.93, "under_conduction": 4.13}, "from the edges of amorphous Al₂O₃, eV": {"over_valence": 0.96, "under_conduction": 4.48}, "at the fixed atoms of charge +2": {"vertical_level_eV": 2.84, "relaxation_energy_eV": 1.9}, "eV in a cell of twice the area": 0.79}}, {"charges": "+2/0", "eV": {"HSE06": 0.7, "HISS": 1.07, "TASK": 0.2, "r²SCAN": 0.05}, "against amorphous ZrO₂": {"in the gap": ["HSE06", "HISS", "TASK", "r²SCAN"]}, "in_HSE06": {"both_charges_can_be_the_lowest": true, "mass_weighted_distortion_angstrom_root_u": 16.8, "note": "The two charges differ in their bonds, so the distortion and any relaxation energy include that rebonding, which may have a barrier.", "from the edges of amorphous ZrO₂, eV": {"over_valence": 0.7, "under_conduction": 4.36}, "from the edges of amorphous Al₂O₃, eV": {"over_valence": 0.73, "under_conduction": 4.71}, "eV in a cell of twice the area": 0.63}}, {"charges": "+1/0", "eV": {"HSE06": 0.47, "HISS": 0.85, "TASK": 0.09, "r²SCAN": -0.14}, "against amorphous ZrO₂": {"in the gap": ["HSE06", "HISS", "TASK"], "under the valence edge": ["r²SCAN"]}, "in_HSE06": {"both_charges_can_be_the_lowest": false, "mass_weighted_distortion_angstrom_root_u": 14.8, "note": "The two charges differ in their bonds, so the distortion and any relaxation energy include that rebonding, which may have a barrier.", "from the edges of amorphous ZrO₂, eV": {"over_valence": 0.47, "under_conduction": 4.59}, "from the edges of amorphous Al₂O₃, eV": {"over_valence": 0.49, "under_conduction": 4.94}, "at the fixed atoms of charge +1": {"vertical_level_eV": 2.99, "relaxation_energy_eV": 2.52}, "eV in a cell of twice the area": 0.48}}, {"charges": "0/−1", "eV": {"HSE06": 2.66, "HISS": 3.29, "TASK": 1.18, "r²SCAN": 1.5}, "against amorphous ZrO₂": {"in the gap": ["HSE06", "HISS", "TASK", "r²SCAN"]}, "in_HSE06": {"both_charges_can_be_the_lowest": false, "mass_weighted_distortion_angstrom_root_u": 17.8, "note": "The two charges differ in their bonds, so the distortion and any relaxation energy include that rebonding, which may have a barrier.", "from the edges of amorphous ZrO₂, eV": {"over_valence": 2.66, "under_conduction": 2.41}, "from the edges of amorphous Al₂O₃, eV": {"over_valence": 2.68, "under_conduction": 2.76}, "eV in a cell of twice the area": 2.67}}, {"charges": "0/−2", "eV": {"HSE06": 2.06, "HISS": 2.61, "TASK": 1.17, "r²SCAN": 1.19}, "against amorphous ZrO₂": {"in the gap": ["HSE06", "HISS", "TASK", "r²SCAN"]}, "in_HSE06": {"both_charges_can_be_the_lowest": true, "mass_weighted_distortion_angstrom_root_u": 15.7, "note": "The two charges differ in their bonds, so the distortion and any relaxation energy include that rebonding, which may have a barrier.", "from the edges of amorphous ZrO₂, eV": {"over_valence": 2.06, "under_conduction": 3.0}, "from the edges of amorphous Al₂O₃, eV": {"over_valence": 2.09, "under_conduction": 3.35}, "eV in a cell of twice the area": 2.02}}, {"charges": "−1/−2", "eV": {"HSE06": 1.47, "HISS": 1.93, "TASK": 1.16, "r²SCAN": 0.88}, "against amorphous ZrO₂": {"in the gap": ["HSE06", "HISS", "TASK", "r²SCAN"]}, "in_HSE06": {"both_charges_can_be_the_lowest": false, "mass_weighted_distortion_angstrom_root_u": 18.9, "note": "The two charges differ in their bonds, so the distortion and any relaxation energy include that rebonding, which may have a barrier.", "from the edges of amorphous ZrO₂, eV": {"over_valence": 1.47, "under_conduction": 3.59}, "from the edges of amorphous Al₂O₃, eV": {"over_valence": 1.5, "under_conduction": 3.94}, "at the fixed atoms of charge −1": {"vertical_level_eV": 3.02, "relaxation_energy_eV": 1.55}, "eV in a cell of twice the area": 1.37}}], "U = E(q+1) + E(q−1) − 2E(q), in eV, by q": {"+1": {"HSE06": -0.47, "HISS": -0.45, "TASK": -0.22, "r²SCAN": -0.38}, "0": {"HSE06": 2.19, "HISS": 2.45, "TASK": 1.09, "r²SCAN": 1.63}, "−1": {"HSE06": -1.19, "HISS": -1.36, "TASK": -0.02, "r²SCAN": -0.62}}, "charge_states": [{"charge": "+2", "formation_energy_eV": {"HSE06": -1.16, "HISS": -2.03, "r²SCAN": 0.08}, "in_HSE06": {"net_spin_moment_mu_B": 2, "atoms": [{"atom": "O251", "bonds_angstrom": {"Zr5": 2.07, "Zr26": 2.083, "Zr9": 2.108}, "bond_angles_degrees": [103.0, 106.0, 108.9], "iao_charge": -0.76}, {"atom": "O56", "bonds_angstrom": {"O213": 1.195}, "iao_charge": 0.14, "iao_charge_in_the_clean_stack": -0.77}, {"atom": "O213", "bonds_angstrom": {"O56": 1.195, "Zr8": 2.387, "Zr14": 2.667}, "bond_angles_degrees": [99.6, 127.9, 132.5], "iao_charge": -0.05, "iao_charge_in_the_clean_stack": -0.76}, {"atom": "Zr5", "bonds_angstrom": {"O251": 2.07, "O52": 2.096, "O92": 2.121, "O194": 2.152, "O75": 2.196, "O249": 2.27, "O207": 2.274}, "iao_charge": 1.58, "iao_charge_in_the_clean_stack": 1.55}, {"atom": "Zr6", "bonds_angstrom": {"O57": 2.063, "O77": 2.087, "O90": 2.09, "O194": 2.106, "O43": 2.143, "O234": 2.217}, "iao_charge": 1.58, "iao_charge_in_the_clean_stack": 1.59}, {"atom": "Zr7", "bonds_angstrom": {"O249": 2.038, "O84": 2.039, "O102": 2.059, "O207": 2.107, "O109": 2.197, "O193": 2.202}, "iao_charge": 1.57, "iao_charge_in_the_clean_stack": 1.57}, {"atom": "O114", "bonds_angstrom": {"Zr21": 2.126, "Zr1": 2.19, "Zr4": 2.275}, "bond_angles_degrees": [109.2, 114.2, 128.5], "iao_charge": -0.86, "iao_charge_in_the_clean_stack": -0.87}, {"atom": "Zr9", "bonds_angstrom": {"O106": 2.019, "O52": 2.025, "O250": 2.097, "O251": 2.108, "O54": 2.115, "O72": 2.223}, "iao_charge": 1.57, "iao_charge_in_the_clean_stack": 1.58}], "new_bonds_angstrom": {"Zr5–O251": 2.07, "Zr9–O251": 2.11, "Zr26–O251": 2.08, "O56–O213": 1.2}, "broken_bonds_angstrom": {"Zr5–O56": 4.02, "Zr6–O213": 2.91, "Zr7–O114": 3.04, "Zr9–O56": 3.31, "Zr20–O194": 3.02, "Zr26–O56": 4.03, "Zr28–O90": 3.2, "O86–Al161": 2.67}, "largest_move_of_a_host_atom_angstrom": {"within 5 Å": 2.47, "beyond": 0.35}, "hirshfeld_spins": {"O56": 1.01, "O213": 0.75}, "hyperfine_couplings_MHz": [{"atom": "O56", "isotope": "O-17", "isotropic": -44.7, "principal_values": [-106.1, -86.9, 59.0]}, {"atom": "O213", "isotope": "O-17", "isotropic": -35.9, "principal_values": [-87.2, -59.5, 38.9]}, {"atom": "O48", "isotope": "O-17", "isotropic": -8.9, "principal_values": [-18.5, -4.5, -3.9]}, {"atom": "O251", "isotope": "O-17", "isotropic": -7.7, "principal_values": [-13.4, -5.0, -4.7]}], "localised_orbitals": [{"eV": 2.15, "spin": "down", "filling": 0.0, "share_on_the_near_atoms": 0.89, "largest_shares": {"O56": 0.48, "O213": 0.34}}, {"eV": 2.53, "spin": "down", "filling": 0.0, "share_on_the_near_atoms": 0.92, "largest_shares": {"O56": 0.47, "O213": 0.37}}], "included_correction_for_periodic_images_eV": 0.12, "near_atoms_angstrom": {"O237": [0.42, -0.74, 0.81], "O52": [-0.6, 1.52, -1.1], "Zr36": [1.96, -0.83, -0.85], "Zr9": [-1.39, 1.81, 0.74], "Zr5": [-1.69, -0.07, -1.92], "O75": [0.18, -1.09, -2.46], "O194": [-1.74, -1.91, -0.8], "O72": [0.72, 2.51, 0.79], "O251": [-2.69, 0.43, -0.18], "Zr14": [-0.35, -2.71, 0.57], "O175": [1.78, 0.96, -1.94], "O106": [-0.87, 1.21, 2.59], "O47": [3.03, 0.12, 0.58], "Zr29": [0.31, -0.54, 3.04], "O51": [1.26, -2.83, -0.61], "Zr16": [1.16, 2.8, -1.31], "O56": [-2.61, -1.04, 1.88], "O213": [-2.7, -2.23, 1.73], "O207": [-0.74, 0.91, -3.73], "O249": [-3.07, 1.68, -2.33], "O250": [-1.42, 3.91, 0.8], "O54": [-3.38, 2.43, 1.1], "O92": [-2.51, -1.38, -3.38], "O84": [-0.29, 3.68, -2.54], "O234": [-1.5, -4.34, -0.06], "Zr26": [-4.41, 1.51, -0.68], "Zr6": [-3.29, -3.33, -0.9], "Zr7": [-1.79, 2.72, -3.53], "O90": [-4.69, -2.07, 0.0], "O43": [-2.15, -3.98, -2.59], "Zr4": [-3.47, 4.48, 0.67], "O114": [-2.86, 4.73, -1.51], "Zr21": [-0.89, 5.5, -1.78], "O193": [-2.98, 1.72, -5.09], "O109": [-0.74, 2.9, -5.44], "Zr8": [-4.39, -3.8, 2.33], "O77": [-4.25, -4.6, 0.45], "O57": [-4.78, -4.07, -2.11], "O102": [-2.31, 4.6, -4.2], "Zr1": [-4.1, 5.32, -3.22]}}, "change of HSE06's formation energy in a cell of twice the area, eV": 0.16, "higher_forms_without_the_electronic_search": {"HSE06": [{"eV_higher": 0.04, "net_spin_moment_mu_B": 2, "new_bonds_angstrom": {"Zr9–O251": 2.62, "Zr36–O52": 2.61, "O56–O251": 1.19}, "broken_bonds_angstrom": {"Zr5–O56": 2.87, "Zr7–O52": 3.69, "Zr9–O56": 3.1, "Zr16–O52": 3.1, "Zr20–O194": 3.02, "Zr36–O184": 2.97}}], "r²SCAN": [{"eV_higher": 0.08, "net_spin_moment_mu_B": 2, "new_bonds_angstrom": {"Zr5–O251": 2.08, "Zr9–O251": 2.12, "Zr26–O251": 2.11, "O56–O213": 1.23}, "broken_bonds_angstrom": {"Zr5–O56": 4.01, "Zr7–O114": 2.96, "Zr9–O56": 3.27, "Zr20–O194": 2.95, "Zr26–O56": 4.06, "Zr28–O90": 3.16, "O86–Al161": 2.62}}, {"eV_higher": 0.24, "net_spin_moment_mu_B": 0, "new_bonds_angstrom": {"O56–O251": 1.47, "O213–O251": 1.47}, "broken_bonds_angstrom": {"Zr7–O52": 3.08, "O86–Al161": 2.65}}, {"eV_higher": 0.33, "net_spin_moment_mu_B": 0, "new_bonds_angstrom": {"Zr19–O215": 2.76, "Zr31–O99": 2.5, "Zr36–O52": 2.35, "O56–O251": 1.28, "O71–Al121": 2.24}, "broken_bonds_angstrom": {"Zr5–O56": 2.83, "Zr7–O52": 3.62, "Zr20–O194": 3.15, "Zr36–O184": 3.16}}, {"eV_higher": 0.4, "net_spin_moment_mu_B": 0, "new_bonds_angstrom": {"Zr9–O251": 2.35, "Zr36–O52": 2.41, "O56–O251": 1.27}, "broken_bonds_angstrom": {"Zr5–O56": 3.06, "Zr7–O52": 3.72, "Zr9–O56": 2.98, "Zr16–O52": 3.03, "Zr20–O194": 3.17, "Zr36–O184": 3.12}}, {"eV_higher": 0.62, "net_spin_moment_mu_B": 0, "new_bonds_angstrom": {"Zr9–O237": 2.36, "Zr9–O251": 2.36, "O48–O251": 1.33}, "broken_bonds_angstrom": {"Zr36–O237": 2.94, "O86–Al161": 2.68}}, {"eV_higher": 1.09, "net_spin_moment_mu_B": 2, "new_bonds_angstrom": {"Zr6–O56": 2.19, "Zr9–O251": 2.21, "Zr29–O251": 2.35, "Zr31–O99": 2.56, "Zr36–O52": 2.42, "O56–O194": 1.48}, "broken_bonds_angstrom": {"Zr7–O52": 3.81, "Zr9–O56": 3.73, "Zr16–O52": 3.09, "Zr20–O194": 3.24, "Zr26–O56": 2.95, "Zr36–O184": 3.1}}]}}, {"charge": "+1", "formation_energy_eV": {"HSE06": -0.22, "HISS": -0.73, "r²SCAN": 0.32}, "in_HSE06": {"net_spin_moment_mu_B": 1, "atoms": [{"atom": "O251", "bonds_angstrom": {"O48": 1.312, "Zr9": 2.468}, "bond_angles_degrees": [115.4], "iao_charge": -0.12}, {"atom": "Zr36", "bonds_angstrom": {"O47": 2.041, "O51": 2.061, "O89": 2.079, "O175": 2.114, "O184": 2.114, "O75": 2.258}, "iao_charge": 1.61, "iao_charge_in_the_clean_stack": 1.62}, {"atom": "O237", "bonds_angstrom": {"Zr29": 2.094, "Zr14": 2.275, "Zr9": 2.285}, "bond_angles_degrees": [99.7, 103.0, 134.2], "iao_charge": -0.87, "iao_charge_in_the_clean_stack": -0.89}, {"atom": "O86", "bonds_angstrom": {"Zr25": 2.142, "Zr38": 2.166, "Zr3": 2.323, "Zr37": 2.415}, "bond_angles_degrees": [90.3, 92.1, 93.6, 93.8, 112.7, 153.2], "iao_charge": -0.82, "iao_charge_in_the_clean_stack": -0.86}, {"atom": "Al161", "bonds_angstrom": {"O236": 1.801, "O101": 1.82, "O49": 1.834, "O173": 1.835, "O189": 1.906}, "iao_charge": 1.21, "iao_charge_in_the_clean_stack": 1.18}], "new_bonds_angstrom": {"Zr9–O237": 2.28, "Zr9–O251": 2.47, "O48–O251": 1.31}, "broken_bonds_angstrom": {"Zr36–O237": 3.05, "O86–Al161": 2.72}, "largest_move_of_a_host_atom_angstrom": {"within 5 Å": 0.55, "beyond": 0.39}, "hirshfeld_spins": {"O251": 0.63, "O48": 0.24}, "hyperfine_couplings_MHz": [{"atom": "O251", "isotope": "O-17", "isotropic": -55.6, "principal_values": [-292.1, 61.2, 64.2]}, {"atom": "O48", "isotope": "O-17", "isotropic": -23.5, "principal_values": [-115.1, 20.3, 24.4]}, {"atom": "O106", "isotope": "O-17", "isotropic": -5.9, "principal_values": [-22.9, 2.6, 2.7]}, {"atom": "Zr24", "isotope": "Zr-91", "isotropic": -8.5, "principal_values": [-14.3, -5.8, -5.5]}], "localised_orbitals": [{"eV": 2.49, "spin": "down", "filling": 0.0, "share_on_the_near_atoms": 0.95, "largest_shares": {"O251": 0.58, "O48": 0.23}}], "included_correction_for_periodic_images_eV": 0.03, "near_atoms_angstrom": {"O237": [-0.23, -0.48, 1.1], "O52": [-0.66, 1.46, -1.05], "Zr9": [-1.38, 1.47, 0.85], "Zr36": [1.91, -0.86, -1.04], "Zr5": [-1.73, -0.07, -1.97], "O72": [0.71, 2.42, 0.8], "O75": [0.2, -1.06, -2.51], "O51": [1.03, -2.6, -0.36], "O194": [-1.68, -2.0, -1.07], "O175": [1.73, 1.02, -1.99], "O56": [-2.8, 0.28, -0.26], "Zr14": [-0.73, -2.67, 0.76], "O47": [2.84, 0.01, 0.55], "Zr29": [0.19, -0.52, 3.15], "Zr16": [1.12, 2.78, -1.26], "O106": [-0.75, 1.53, 2.85], "O251": [-2.51, -0.15, 2.33], "Zr3": [1.4, 0.15, -3.88], "O89": [3.5, -2.16, -0.73], "O184": [2.96, -0.95, -2.87], "O48": [-3.4, 0.35, 3.15], "Zr37": [4.73, -0.18, -3.59], "O86": [3.11, -0.38, -5.36], "Zr25": [1.78, -1.5, -6.62], "Zr38": [2.88, 1.44, -6.5], "O236": [-4.93, -0.31, -5.37], "O101": [3.79, -1.63, -7.6], "O49": [-5.37, -2.67, -6.32], "Al161": [5.3, -0.95, -6.86], "O189": [4.91, 0.86, -7.33], "O173": [-4.87, -1.09, -8.49]}}, "change of HSE06's formation energy in a cell of twice the area, eV": 0.01, "higher_forms_without_the_electronic_search": {"HSE06": [{"eV_higher": 0.08, "net_spin_moment_mu_B": 1, "new_bonds_angstrom": {"Zr9–O237": 2.31, "O48–O251": 1.32}, "broken_bonds_angstrom": {"Zr36–O237": 3.05, "O86–Al161": 2.72}}], "r²SCAN": [{"eV_higher": 0.08, "net_spin_moment_mu_B": 1, "new_bonds_angstrom": {"Zr9–O237": 2.33, "O48–O251": 1.34}, "broken_bonds_angstrom": {"Zr36–O237": 2.96, "O86–Al161": 2.65}}, {"eV_higher": 0.18, "net_spin_moment_mu_B": 1, "new_bonds_angstrom": {"Zr9–O251": 2.26, "Zr36–O52": 2.5, "O56–O251": 1.33}, "broken_bonds_angstrom": {"Zr7–O52": 3.63, "Zr9–O56": 3.0, "Zr16–O52": 2.87, "Zr36–O184": 3.04}}, {"eV_higher": 0.24, "net_spin_moment_mu_B": 1, "new_bonds_angstrom": {"Zr5–O251": 2.3, "Zr9–O251": 2.25, "O56–O251": 1.35}, "broken_bonds_angstrom": {"Zr9–O56": 3.24}}, {"eV_higher": 0.31, "net_spin_moment_mu_B": 1, "new_bonds_angstrom": {"Zr9–O251": 2.38, "O56–O251": 1.35}, "broken_bonds_angstrom": {"Zr7–O52": 3.18, "O86–Al161": 2.54}}]}}, {"charge": "0", "formation_energy_eV": {"HSE06": 0.25, "HISS": 0.11, "r²SCAN": 0.18}, "in_HSE06": {"net_spin_moment_mu_B": 0, "atoms": [{"atom": "O251", "bonds_angstrom": {"O237": 1.418, "Zr36": 2.291, "Zr9": 2.314, "Zr5": 2.49}, "bond_angles_degrees": [83.4, 94.8, 99.6, 106.0, 117.4, 154.4], "iao_charge": -0.45}, {"atom": "Zr3", "bonds_angstrom": {"O46": 2.047, "O219": 2.071, "O175": 2.104, "O184": 2.13, "O75": 2.23, "O86": 2.306, "O207": 2.307}, "iao_charge": 1.58, "iao_charge_in_the_clean_stack": 1.58}, {"atom": "O199", "bonds_angstrom": {"Zr35": 2.05, "Zr25": 2.183, "Zr20": 2.217}, "bond_angles_degrees": [100.5, 105.7, 146.0], "iao_charge": -0.81, "iao_charge_in_the_clean_stack": -0.86}, {"atom": "Zr7", "bonds_angstrom": {"O249": 2.049, "O207": 2.088, "O84": 2.094, "O102": 2.127, "O52": 2.248, "O193": 2.28, "O114": 2.292}, "iao_charge": 1.55, "iao_charge_in_the_clean_stack": 1.57}, {"atom": "O109", "bonds_angstrom": {"Zr30": 2.022, "Al170": 2.025, "Zr18": 2.124}, "bond_angles_degrees": [95.7, 95.8, 138.0], "iao_charge": -0.82, "iao_charge_in_the_clean_stack": -0.8}, {"atom": "Zr28", "bonds_angstrom": {"O222": 1.961, "O57": 2.004, "O58": 2.067, "O89": 2.078, "O79": 2.107, "O90": 2.576}, "iao_charge": 1.6, "iao_charge_in_the_clean_stack": 1.62}, {"atom": "O184", "bonds_angstrom": {"Zr37": 2.034, "Zr3": 2.13, "Zr36": 2.131}, "bond_angles_degrees": [93.1, 109.2, 137.0], "iao_charge": -0.76, "iao_charge_in_the_clean_stack": -0.79}, {"atom": "Zr36", "bonds_angstrom": {"O47": 2.066, "O51": 2.098, "O89": 2.108, "O175": 2.131, "O184": 2.131, "O75": 2.252, "O251": 2.291}, "iao_charge": 1.61, "iao_charge_in_the_clean_stack": 1.62}], "new_bonds_angstrom": {"Zr5–O251": 2.49, "Zr9–O251": 2.31, "Zr36–O251": 2.29, "O109–Al170": 2.03, "O237–O251": 1.42}, "broken_bonds_angstrom": {"Zr3–O199": 2.86, "Zr7–O109": 3.07, "Zr28–O184": 2.96, "Zr36–O237": 3.01, "Zr38–O46": 2.95, "O86–Al161": 2.76}, "largest_move_of_a_host_atom_angstrom": {"within 5 Å": 0.5, "beyond": 0.55}, "included_correction_for_periodic_images_eV": 0.0, "near_atoms_angstrom": {"O251": [0.0, 0.0, 0.0], "O237": [-0.23, -0.84, 1.12], "Zr36": [1.85, -0.85, -1.06], "Zr9": [-1.38, 1.7, 0.75], "Zr5": [-1.64, -0.11, -1.87], "O52": [-0.94, 1.94, -1.28], "O72": [0.69, 2.49, 0.72], "O56": [-2.68, 0.3, -0.15], "O175": [1.58, 1.07, -1.95], "O75": [0.22, -1.06, -2.59], "O194": [-1.63, -2.08, -1.07], "O51": [1.03, -2.66, -0.4], "O47": [2.85, 0.02, 0.53], "Zr14": [-0.72, -2.91, 0.76], "O106": [-0.84, 1.31, 2.72], "Zr29": [0.19, -0.58, 3.24], "Zr16": [1.14, 2.91, -1.34], "O207": [-0.75, 1.04, -3.71], "Zr3": [1.42, 0.29, -3.9], "O89": [3.48, -2.15, -0.77], "O184": [2.95, -0.79, -2.88], "O249": [-3.23, 1.42, -2.34], "Zr20": [-0.84, -2.67, -3.5], "Zr7": [-1.88, 2.71, -3.17], "O84": [-0.12, 3.78, -2.76], "O114": [-2.7, 4.33, -1.77], "O199": [0.97, -2.4, -4.76], "O90": [-4.99, -2.18, -0.35], "O219": [2.36, 2.0, -4.61], "O46": [0.54, -0.01, -5.72], "Zr37": [4.77, -0.14, -3.51], "Zr18": [-1.32, 0.87, -5.77], "Zr28": [4.55, -3.19, -2.22], "O58": [3.6, -4.68, -1.15], "O193": [-2.94, 1.86, -4.99], "O86": [3.08, -0.32, -5.38], "O222": [3.42, -3.71, -3.74], "O109": [-0.46, 2.81, -5.89], "Zr35": [1.8, -4.27, -4.65], "O79": [-5.28, -1.92, -3.42], "O102": [-2.24, 4.48, -4.29], "O57": [-4.73, -4.21, -2.1], "Zr25": [1.79, -1.5, -6.57], "Zr30": [-1.1, 4.72, -6.03], "Al170": [0.15, 2.65, -7.81]}}, "change of HSE06's formation energy in a cell of twice the area, eV": 0.02, "higher_forms_without_the_electronic_search": {"r²SCAN": [{"eV_higher": 0.25, "net_spin_moment_mu_B": 0, "new_bonds_angstrom": {"Zr9–O251": 2.3, "Zr14–O251": 2.36, "Zr23–O237": 2.72, "Zr29–O251": 2.38, "O237–O251": 1.49}, "broken_bonds_angstrom": {"Zr14–O237": 3.0}}, {"eV_higher": 0.32, "net_spin_moment_mu_B": 0, "new_bonds_angstrom": {"Zr5–O237": 2.57, "Zr9–O251": 2.15, "Zr29–O251": 2.16, "O109–Al170": 2.04, "O237–O251": 1.43}, "broken_bonds_angstrom": {"Zr7–O109": 3.06, "Zr29–O237": 3.25, "Zr38–O46": 2.85, "O86–Al161": 2.69}}, {"eV_higher": 0.63, "net_spin_moment_mu_B": 0, "new_bonds_angstrom": {"Zr5–O251": 2.21, "Zr6–O251": 2.6, "Zr19–O234": 2.51, "Zr26–O251": 2.28, "O56–O251": 1.45}, "broken_bonds_angstrom": {"Zr6–O234": 3.04, "Zr26–O56": 3.08}}, {"eV_higher": 0.87, "net_spin_moment_mu_B": 0, "new_bonds_angstrom": {"Zr9–O251": 2.09, "Zr19–O106": 2.73, "Zr21–O250": 2.82, "Zr24–O251": 2.25, "Zr29–O251": 2.23, "Zr39–O106": 2.51, "O106–O251": 1.47, "Al130–O178": 2.06}, "broken_bonds_angstrom": {"Zr29–O106": 3.38, "Zr39–O178": 3.24}}, {"eV_higher": 0.98, "net_spin_moment_mu_B": 0, "new_bonds_angstrom": {"Zr9–O251": 2.71, "Zr14–O251": 2.31, "Zr29–O251": 2.31, "Zr31–O237": 2.24, "Zr36–O251": 2.12, "Zr40–O111": 2.61, "O179–O237": 1.47}, "broken_bonds_angstrom": {"Zr14–O237": 3.0}}, {"eV_higher": 1.08, "net_spin_moment_mu_B": 0, "new_bonds_angstrom": {"Zr9–O251": 2.09, "Zr36–O52": 2.46, "O56–O251": 1.44}, "broken_bonds_angstrom": {"Zr7–O52": 3.58, "Zr36–O184": 3.05}}, {"eV_higher": 1.36, "net_spin_moment_mu_B": 0, "new_bonds_angstrom": {"Zr6–O251": 2.13, "Zr8–O251": 2.11, "O213–O251": 1.46}, "broken_bonds_angstrom": {"Zr6–O213": 3.1}}, {"eV_higher": 1.56, "net_spin_moment_mu_B": 0, "new_bonds_angstrom": {"Zr14–O251": 2.14, "O213–O251": 1.44}}]}}, {"charge": "−1", "formation_energy_eV": {"HSE06": 2.9, "HISS": 3.41, "r²SCAN": 1.68}, "in_HSE06": {"net_spin_moment_mu_B": 1, "atoms": [{"atom": "O251", "bonds_angstrom": {"Zr9": 1.995, "Zr29": 2.059, "Zr24": 2.158}, "bond_angles_degrees": [105.4, 117.4, 135.7], "iao_charge": -0.7}, {"atom": "O106", "bonds_angstrom": {"Zr24": 2.181, "Zr39": 2.315, "Zr19": 2.388, "Zr9": 2.656}, "bond_angles_degrees": [83.1, 86.5, 93.9, 100.9, 156.9, 165.9], "iao_charge": -0.51, "iao_charge_in_the_clean_stack": -0.79}, {"atom": "Zr29", "bonds_angstrom": {"O238": 2.036, "O251": 2.059, "O85": 2.076, "O118": 2.083, "O66": 2.129, "O237": 2.208}, "iao_charge": 1.64, "iao_charge_in_the_clean_stack": 1.65}, {"atom": "Zr39", "bonds_angstrom": {"O74": 2.026, "O197": 2.038, "O94": 2.092, "O192": 2.116, "O110": 2.273, "O83": 2.281, "O106": 2.315}, "iao_charge": 1.6, "iao_charge_in_the_clean_stack": 1.63}, {"atom": "O178", "bonds_angstrom": {"Al132": 1.862, "Al127": 1.933, "Al155": 1.943, "Al130": 2.043}, "bond_angles_degrees": [92.3, 93.1, 94.1, 98.2, 121.3, 142.5], "iao_charge": -0.89, "iao_charge_in_the_clean_stack": -0.89}], "new_bonds_angstrom": {"Zr9–O251": 2.0, "Zr19–O106": 2.39, "Zr24–O251": 2.16, "Zr29–O251": 2.06, "Zr39–O106": 2.32, "Al130–O178": 2.04}, "broken_bonds_angstrom": {"Zr29–O106": 3.68, "Zr39–O178": 3.25}, "largest_move_of_a_host_atom_angstrom": {"within 5 Å": 1.72, "beyond": 0.75}, "hirshfeld_spins": {"O106": 0.71, "O251": 0.15}, "hyperfine_couplings_MHz": [{"atom": "O106", "isotope": "O-17", "isotropic": -54.6, "principal_values": [-299.8, 67.4, 68.6]}, {"atom": "O251", "isotope": "O-17", "isotropic": -32.9, "principal_values": [-86.0, -6.6, -6.2]}, {"atom": "O83", "isotope": "O-17", "isotropic": -29.4, "principal_values": [-55.0, -16.8, -16.4]}, {"atom": "Zr13", "isotope": "Zr-91", "isotropic": -19.5, "principal_values": [-23.7, -17.4, -17.3]}], "localised_orbitals": [{"eV": 2.77, "spin": "down", "filling": 0.0, "share_on_the_near_atoms": 0.87, "largest_shares": {"O106": 0.64, "O251": 0.13}}], "included_correction_for_periodic_images_eV": 0.02, "near_atoms_angstrom": {"O237": [0.34, -0.95, 0.88], "O52": [-0.62, 1.36, -1.05], "Zr36": [1.67, -0.94, -0.73], "Zr9": [-1.45, 1.69, 0.76], "O72": [0.69, 2.39, 0.79], "Zr5": [-1.77, -0.09, -1.94], "O75": [0.16, -1.12, -2.44], "O175": [1.73, 0.86, -1.88], "O251": [-1.04, 0.76, 2.47], "O56": [-2.77, 0.3, -0.18], "O194": [-1.71, -2.06, -1.07], "O47": [2.89, 0.05, 0.64], "Zr14": [-0.68, -2.86, 0.72], "O51": [0.99, -2.95, -0.59], "Zr29": [0.3, -0.69, 3.08], "Zr16": [1.17, 2.72, -1.27], "O85": [1.78, 0.76, 3.25], "O118": [-0.59, -2.54, 2.78], "O106": [-0.59, 2.88, 2.97], "Zr19": [0.22, 4.51, 1.43], "O238": [-0.67, -0.15, 4.78], "Zr24": [-1.8, 1.63, 4.29], "O66": [1.47, -1.99, 4.29], "O192": [1.9, 3.83, 2.57], "Zr39": [0.96, 3.72, 4.47], "O83": [-0.32, 5.2, 3.3], "O197": [1.7, 2.15, 5.54], "O94": [-0.9, 3.31, 5.32], "O110": [3.11, 4.36, 4.85], "O74": [0.97, 5.45, 5.52], "Al127": [2.09, 2.61, 7.27], "Al132": [-1.08, 4.24, 6.84], "O178": [0.37, 3.41, 7.65], "Al130": [0.2, 2.52, 9.48], "Al155": [1.0, 5.08, 8.41]}}, "change of HSE06's formation energy in a cell of twice the area, eV": 0.04, "higher_forms_without_the_electronic_search": {"r²SCAN": [{"eV_higher": 0.34, "net_spin_moment_mu_B": 1, "new_bonds_angstrom": {"Zr5–O251": 2.23, "Zr9–O251": 2.19, "Zr36–O251": 2.14, "O109–Al170": 2.08}, "broken_bonds_angstrom": {"Zr7–O109": 3.05}}, {"eV_higher": 0.48, "net_spin_moment_mu_B": 1, "new_bonds_angstrom": {"Zr5–O251": 2.59, "Zr9–O251": 2.38, "Zr14–O251": 2.37, "Zr36–O251": 2.22, "O109–Al170": 2.06}, "broken_bonds_angstrom": {"Zr7–O109": 3.08}}, {"eV_higher": 0.58, "net_spin_moment_mu_B": 1, "new_bonds_angstrom": {"Zr9–O251": 2.4, "Zr14–O251": 2.32, "Zr29–O251": 2.66, "Zr31–O237": 2.72, "Zr36–O251": 2.26, "O74–Al155": 2.19, "O115–Al126": 2.24, "Al130–O178": 1.94}, "broken_bonds_angstrom": {"Zr13–O74": 3.2, "Zr39–O178": 3.29, "Al130–O243": 2.86}}, {"eV_higher": 0.63, "net_spin_moment_mu_B": 1, "new_bonds_angstrom": {"Zr9–O251": 2.15, "Zr14–O251": 2.29, "Zr29–O251": 2.15, "Al130–O178": 2.04}, "broken_bonds_angstrom": {"Zr7–O52": 3.13, "Zr39–O178": 3.24, "O86–Al161": 2.63}}]}}, {"charge": "−2", "formation_energy_eV": {"HSE06": 4.37, "HISS": 5.34, "r²SCAN": 2.56}, "in_HSE06": {"net_spin_moment_mu_B": 0, "atoms": [{"atom": "O251", "bonds_angstrom": {"Zr29": 2.012, "Zr14": 2.079, "Zr9": 2.108}, "bond_angles_degrees": [104.1, 110.2, 133.6], "iao_charge": -0.75}, {"atom": "Zr3", "bonds_angstrom": {"O46": 2.06, "O219": 2.072, "O175": 2.078, "O184": 2.115, "O75": 2.215, "O86": 2.267, "O207": 2.337}, "iao_charge": 1.57, "iao_charge_in_the_clean_stack": 1.58}, {"atom": "O199", "bonds_angstrom": {"Zr35": 2.022, "Zr25": 2.166, "Zr20": 2.24}, "bond_angles_degrees": [100.3, 108.6, 145.7], "iao_charge": -0.8, "iao_charge_in_the_clean_stack": -0.86}, {"atom": "Zr7", "bonds_angstrom": {"O249": 2.069, "O84": 2.095, "O207": 2.114, "O114": 2.136, "O102": 2.142, "O193": 2.262, "O52": 2.268}, "iao_charge": 1.54, "iao_charge_in_the_clean_stack": 1.57}, {"atom": "O109", "bonds_angstrom": {"Al170": 2.025, "Zr30": 2.029, "Zr18": 2.129}, "bond_angles_degrees": [95.7, 95.9, 138.2], "iao_charge": -0.83, "iao_charge_in_the_clean_stack": -0.8}, {"atom": "Zr14", "bonds_angstrom": {"O213": 2.064, "O251": 2.079, "O118": 2.085, "O237": 2.116, "O194": 2.119, "O51": 2.134}, "iao_charge": 1.6, "iao_charge_in_the_clean_stack": 1.58}, {"atom": "O216", "bonds_angstrom": {"Zr31": 2.015, "Zr19": 2.076, "Zr13": 2.206}, "bond_angles_degrees": [102.8, 121.3, 132.4], "iao_charge": -0.78, "iao_charge_in_the_clean_stack": -0.83}, {"atom": "O234", "bonds_angstrom": {"Zr21": 2.039, "Zr6": 2.079, "Zr4": 2.297}, "bond_angles_degrees": [104.2, 108.0, 116.1], "iao_charge": -0.8, "iao_charge_in_the_clean_stack": -0.82}], "new_bonds_angstrom": {"Zr4–O234": 2.3, "Zr5–O237": 2.18, "Zr9–O237": 2.38, "Zr9–O251": 2.11, "Zr14–O251": 2.08, "Zr29–O251": 2.01, "Zr39–O106": 2.35, "Zr40–O111": 2.64, "O109–Al170": 2.03, "Al130–O178": 2.08}, "broken_bonds_angstrom": {"Zr3–O199": 2.93, "Zr7–O109": 3.06, "Zr14–O216": 3.51, "Zr14–O234": 3.49, "Zr28–O184": 3.01, "Zr29–O106": 2.89, "Zr29–O237": 3.8, "Zr38–O46": 2.99, "Zr39–O178": 3.27, "Zr40–O50": 3.06, "O86–Al161": 2.78}, "largest_move_of_a_host_atom_angstrom": {"within 5 Å": 1.34, "beyond": 0.75}, "included_correction_for_periodic_images_eV": 0.05, "near_atoms_angstrom": {"O237": [-0.15, -0.19, -0.33], "O251": [-0.95, -0.13, 1.95], "Zr36": [1.73, -0.83, -1.04], "Zr14": [-0.94, -1.83, 0.75], "Zr9": [-1.3, 1.59, 0.77], "Zr5": [-1.6, -0.09, -1.94], "O72": [0.72, 2.36, 0.67], "O52": [-1.03, 1.98, -1.27], "O51": [0.91, -2.52, -0.07], "O56": [-2.68, 0.2, -0.18], "O175": [1.54, 1.08, -2.02], "O47": [2.79, 0.03, 0.53], "O75": [0.23, -1.14, -2.7], "O194": [-1.7, -2.15, -1.2], "Zr16": [1.09, 2.9, -1.38], "Zr29": [0.35, -0.56, 3.42], "O118": [-0.24, -2.45, 2.61], "O106": [-0.48, 2.2, 3.14], "O207": [-0.78, 1.02, -3.72], "O213": [-2.74, -2.75, 1.14], "Zr3": [1.43, 0.27, -3.93], "O184": [2.96, -0.75, -2.89], "O249": [-3.27, 1.36, -2.37], "Zr20": [-0.88, -2.72, -3.53], "Zr31": [2.49, -3.86, 0.46], "Zr7": [-1.94, 2.7, -3.21], "O84": [-0.18, 3.76, -2.81], "Zr19": [0.3, 4.5, 1.45], "Zr6": [-3.3, -3.47, -0.82], "O216": [1.04, -4.58, 1.67], "O234": [-2.02, -4.99, -0.23], "O114": [-2.77, 4.21, -1.95], "O199": [0.94, -2.47, -4.82], "Zr13": [0.44, -4.05, 3.73], "O219": [2.32, 1.99, -4.66], "Zr4": [-3.41, 4.43, 0.68], "O46": [0.49, -0.07, -5.73], "Zr21": [-0.95, 5.42, -1.87], "Zr18": [-1.34, 0.83, -5.79], "O193": [-2.97, 1.82, -5.02], "O86": [3.02, -0.34, -5.42], "O109": [-0.48, 2.78, -5.9], "Zr35": [1.78, -4.3, -4.61], "O102": [-2.31, 4.45, -4.4], "Zr25": [1.76, -1.53, -6.59], "Zr30": [-1.12, 4.7, -6.05], "Al170": [0.13, 2.62, -7.82]}}, "change of HSE06's formation energy in a cell of twice the area, eV": -0.06, "higher_forms_without_the_electronic_search": {"HSE06": [{"eV_higher": 0.04, "net_spin_moment_mu_B": 0, "new_bonds_angstrom": {"Zr9–O251": 1.97, "Zr19–O106": 2.34, "Zr24–O251": 2.2, "Zr29–O251": 2.0, "Zr39–O106": 2.17, "Al130–O178": 2.01}, "broken_bonds_angstrom": {"Zr29–O106": 3.58, "Zr39–O178": 3.3}}], "r²SCAN": [{"eV_higher": 0.18, "net_spin_moment_mu_B": 0, "new_bonds_angstrom": {"Zr4–O234": 2.28, "Zr5–O237": 2.21, "Zr9–O237": 2.35, "Zr9–O251": 2.12, "Zr14–O56": 2.83, "Zr14–O251": 2.1, "Zr29–O251": 2.02, "Zr39–O106": 2.32, "Al130–O178": 2.02}, "broken_bonds_angstrom": {"Zr14–O216": 3.51, "Zr14–O234": 3.48, "Zr29–O106": 2.93, "Zr29–O237": 3.77, "Zr39–O178": 3.28}}, {"eV_higher": 0.29, "net_spin_moment_mu_B": 0, "new_bonds_angstrom": {"Zr8–O179": 2.38, "Zr9–O251": 2.63, "Zr12–O117": 2.63, "Zr14–O251": 2.42, "Zr15–O237": 2.06, "Zr22–O103": 2.2, "Zr29–O251": 2.27, "Zr31–O237": 2.22, "Zr36–O251": 2.13, "O109–Al170": 2.04}, "broken_bonds_angstrom": {"Zr7–O109": 3.09, "Zr14–O237": 3.15, "Zr15–O103": 3.3, "Zr15–O226": 3.25, "Zr36–O237": 2.88}}, {"eV_higher": 0.33, "net_spin_moment_mu_B": 0, "new_bonds_angstrom": {"Zr5–O251": 2.22, "Zr9–O251": 2.21, "Zr14–O251": 2.67, "Zr31–O237": 2.75, "Zr36–O251": 2.08, "O109–Al170": 2.04}, "broken_bonds_angstrom": {"Zr7–O109": 3.09, "Zr36–O184": 2.9}}]}}], "to_add_to_HSE06's_formation_energies_eV": {"with O from amorphous ZrO₂ that is in equilibrium with the element Zr": 5.16}, "agreement_of_the_functionals": {"formation_energies_of_one_sign": "3 of 5"}, "run_times": ["r²SCAN relaxation in our DFT code, 28 runs (250 to 251 atoms): 46 to 1,433 s each on 16 vCPUs (AMD EPYC, AMD EPYC 9755, Intel Xeon, Intel Xeon 6975P-C).", "search of the defect's forms with the learned potential PET-MAD, 2 runs (251 atoms): 673 to 843 s each on 16 vCPUs (AMD EPYC).", "r²SCAN single point with a search for lower states in our DFT code (250 atoms): 138 s on 16 vCPUs (AMD EPYC).", "r²SCAN rough single points on the proposed forms in our DFT code, 8 runs (251 atoms): 101 to 243 s each on 16 vCPUs (AMD EPYC, AMD EPYC 9755, Intel Xeon, Intel Xeon 6975P-C).", "relaxations with a learned potential, and not DFT, 10 runs (251 atoms): 11 to 18 s each on one shared H100.", "r²SCAN relaxation in our DFT code, 25 runs (250 to 251 atoms): 11 to 29 s each on one H100.", "r²SCAN single point with a search for lower states in our DFT code, 6 runs (251 atoms): 13 to 37 s each on one H100.", "HSE06 relaxation in our DFT code (250 atoms): 357 s on 16 vCPUs (AMD EPYC).", "HSE06 single point with a search for lower states in our DFT code (250 atoms): 613 s on 32 vCPUs (AMD EPYC).", "HSE06 relaxation in our DFT code, 14 runs (251 to 501 atoms): 18 to 99 s each on one H100.", "HSE06 single point with a search for lower states in our DFT code, 8 runs (251 atoms): 37 to 94 s each on one H100.", "HISS single point with a search for lower states in our DFT code, 5 runs (251 atoms): 53 to 123 s each on one H100.", "HISS single point with a search for lower states in our DFT code (250 atoms): 638 s on 32 vCPUs (AMD EPYC).", "TASK single point with a search for lower states in our DFT code, 5 runs (251 atoms): 13 to 22 s each on one H100.", "TASK single point with a search for lower states in our DFT code (250 atoms): 159 s on 16 vCPUs (AMD EPYC)."]}